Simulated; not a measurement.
{"property": "adsorption energy", "adsorbate": "Si2Cl6", "adsorbate_name": "hexachlorodisilane", "adsorbate_formula": "Cl6Si2", "surface": "amorphous SiO₂ with 4.1 OH per nm²", "series": ["Adsorption of Si2Cl6 on hydroxylated amorphous oxides, changing the oxide", "Adsorption of Si2Cl6 on hydroxylated SiO₂, changing its form and face", "Adsorption of Si2Cl6 on the metals, nitrides and oxides that meet in selective deposition, changing the surface", "Adsorption of Si2Cl6 on amorphous SiO₂, changing how the surface is ended"], "definition": "The energy of the slab with one adsorbate, less those of the relaxed clean slab and the free adsorbate, so that a negative one means binding. It has no zero-point, thermal or spin–orbit term.", "method": "Plane-wave PAW DFT, with a dipole correction and Gaussian smearing of 0.01 eV, extrapolated to none. r²SCAN+rVV10 relaxed the slabs at a cutoff of 570 eV with the Γ point. rev-vdW-DF2, RPBE-D3, HSE06-D3 and ωB97M-V are self-consistent single points on those structures, at 510 eV (570 for ωB97M-V). D3 is the dftd3 library's, with zero damping for RPBE and Becke–Johnson damping for HSE06. The free adsorbate is in a box, at Γ. The DFT code's cutoffs are the middle of a smooth edge, and its single points have its search for lower electronic states. The slab's runs have no spin, and that with the adsorbate was tested for a magnetic state.", "slab": "The slab was cut from a glass that the learned potential PET-MAD-S 1.6 quenched from the melt, and that r²SCAN+rVV10 relaxed to zero stress. Its lower part is held, and the cut bonds there are capped with H or OH. That potential chose which silanols to condense, and annealed the top, and r²SCAN+rVV10 then chose among several forms. Its cell has 60 O, 29 Si and 12 H, and one adsorbate on one side, which is 0.69 per nm².", "search": "The learned potential PET-MAD with D3 and another learned potential proposed poses from 240 starts and 48 further moves. DFT took a few steps in 10 trials, and went on to relax 4. The search was for the whole molecule, and didn't look for its reactions, whose products may lie much lower. Starts were put in contact, so a barrier may lie between the gas and a structure here.", "known_errors": "Against 14 measured energies of small molecules on hydroxylated silica, r²SCAN+rVV10 failed our check. It missed them by 0.51 eV on average (95% of their mean), mostly binding too strongly, and changes between like cases by 0.30 eV (326%). The other methods' errors in the energies were 83% in rev-vdW-DF2, 78% in RPBE-D3, 101% in HSE06-D3 and 93% in ωB97M-V. All but one of those cases set a powder against the best site of a small patch of glass, which has deep hollows and strained Si. They leave out additions across a Si–O bond, by a rule made after the first results. On quartz, the one crystal, r²SCAN+rVV10's error was 5%. None of those adsorbates had Cl or Si. In 76 adsorptions of molecules on silicon and, less often, its oxide and nitride, mostly weak ones, the mean differences from our values corrected to CCSD(T) were 8% (0.05 eV) for r²SCAN+rVV10, 10% for rev-vdW-DF2, 12% for ωB97M-V, 15% for RPBE-D3 and 17% for HSE06-D3. In 70 random cases, two searches that were at least as thorough as this one differed by over 0.05 eV in five (by up to 1.2 eV, or about 50%), and in a sixth only one of them found a minimum with the molecule whole. So a lower structure is missed in a few per cent or more. In 25 cases, 1.3 to 2 times the area moved the energy by 0.02 eV on average (1%), and 0.19 at most. In 27 cases on nine crystalline faces, a slab half as thick again moved it by 0.01 eV on average (1%) and 0.08 at most, but on rutile TiO₂(110) the thickness moved it by up to 0.3 eV (12%). ", "notes": ["This is one patch of 1.5 nm² of one glass, whose sites differ from each other and from other patches'. It has strained small rings, and hollows about 5 Å deep.", "The energies here count from a higher, metastable form."], "adsorption_energy_eV": {"r²SCAN+rVV10": -0.78, "rev-vdW-DF2": -0.7, "RPBE-D3": -0.72, "HSE06-D3": -0.97, "ωB97M-V": -0.84}, "agreement": "The 5 functionals agree on the sign. They span 0.27 eV, or 35% of r²SCAN+rVV10's value.", "log10_of_the_desorption_rate_per_s": {"about": "Only an estimate, which takes the binding energy for the barrier. Its prefactor of 1e16 per second is assumed, and could be off by two or three powers of ten. Each 0.1 eV of error in the energy is about another, and r²SCAN+rVV10 mostly binds too strongly, so the true rate is probably higher, and may lie outside the range. A reaction may come first.", "150 °C": {"r²SCAN+rVV10": 7, "range_over_the_functionals": [4, 8]}, "300 °C": {"r²SCAN+rVV10": 9, "range_over_the_functionals": [7, 10]}}, "in_r²SCAN+rVV10": {"geometry": {"about": "A bond here is a distance within 0.4 Å of the sum of two covalent radii, or 0.3 Å with H.", "binding": "No atom of it is within bonding distance of the surface. It accepts 1 hydrogen bond.", "hydrogen_bonds_ang": [{"surface O–H···Cl": 2.33}], "height_of_its_lowest_Cl_over_the_outermost_O_ang": -1.48, "its_most_changed_bonds_free_and_adsorbed_ang": {"Si–Cl": [[2.033, 2.068], [2.034, 2.018], [2.034, 2.023], [2.033, 2.036]], "Si–Si": [[2.327, 2.332]]}, "largest_move_in_the_slab_but_for_H_ang": {"O": 0.28}, "shortest_distance_to_its_periodic_images_ang": 6.83}, "parts_of_the_energy_eV": {"straining_the_slab": 0.05, "straining_the_adsorbate": 0.03, "joining_the_two_in_those_shapes": -0.86}, "rVV10's_term_within_the_whole_eV": -0.54, "bader_charges_e": {"warning": "Some basins in these runs were ill defined or lay off the nuclei, so these charges are less sure than usual.", "net_on_the_adsorbate's_atoms": 0.04, "at_its_closest_bonds_before_and_after": {"surface H (which had bonds to 1 O)": [0.62, 0.62], "adsorbate Cl (which had bonds to 1 Si)": [-0.76, -0.76]}}, "dipole_of_the_free_adsorbate_debye": 0.0, "shift_of_the_vacuum_level_on_adsorption_eV": -0.04, "other_relaxed_structures": [{"binding": "No atom of it is within bonding distance of the surface, and it has no ordinary hydrogen bond.", "energy_from_the_same_zero_eV": -0.7}], "structure": {"about": "In Å, from the slab's nearest atom, with z along the outward normal.", "cell_ang": [[12.048, 0.0, 0.0], [-0.184, 12.041, 0.0], [0.0, 0.0, 32.0]], "adsorbate": ["Si 4.39 0.32 0.63", "Cl 2.09 -1.31 2.85", "Si 3.05 -1.54 1.07", "Cl 1.61 -1.63 -0.41", "Cl 4.08 -3.28 1.03", "Cl 5.95 0.37 1.92", "Cl 4.99 0.19 -1.31", "Cl 3.24 1.97 0.91"], "nearest_atoms_of_the_slab": ["H 0.00 0.00 0.00", "H 7.73 -1.10 0.05", "H -0.70 -3.40 0.40", "O 6.42 -4.09 -1.07", "O -0.77 0.56 -0.13", "O 1.88 -0.22 -3.38", "O 7.47 -2.04 0.17", "O -0.63 -4.13 -0.22", "O 7.29 2.59 -0.62", "O 2.14 2.37 -2.29", "O 7.31 -2.05 -2.49", "O 0.32 2.98 -0.59", "O 8.54 0.30 -0.39", "O 2.46 4.70 -1.12", "Si 1.35 3.66 -1.64", "O 8.10 1.24 -2.84", "O 2.13 -2.89 -3.78", "O 4.94 -6.17 -1.07", "Si 8.41 1.65 -1.28", "O -1.14 -3.00 -2.59", "O 4.31 2.22 -4.43"]}}, "orbital_levels_from_the_vacuum_eV": {"about": "A thin slab's edges differ from a thick crystal's, and may be those of either face. An empty level within 1.2 eV of the vacuum is left out.", "r²SCAN+rVV10": {"clean_slab_over_the_whole_zone": {"highest_filled": -8.15, "lowest_empty": -1.94}, "free_adsorbate": {"highest_filled": -7.79, "lowest_empty": -1.72}, "with_the_adsorbate_on_the_mesh": {"highest_filled": -7.86, "lowest_empty": -1.98, "shares_of_those_on_the_adsorbate": [0.94, 0.68]}}, "HSE06": {"clean_slab_over_the_whole_zone": {"highest_filled": -9.09, "lowest_empty": -1.75}, "free_adsorbate": {"highest_filled": -8.34, "lowest_empty": -1.53}, "with_the_adsorbate_on_the_mesh": {"highest_filled": -8.39, "lowest_empty": -1.73, "shares_of_those_on_the_adsorbate": [0.97, 0.6]}}}, "runs_below": "They are those on the slab with its adsorbate, and any that ran out of memory. The references' had like inputs, and are left out with their warnings. The first steps were stopped after six on purpose, which the DFT code can call a failure.", "run_times": ["relaxations with a learned potential, and not DFT (109 atoms): 20 s on one shared H100.", "search for poses with the learned potential PET-MAD-S 1.6.0 and D3 (109 atoms): 1,337 s on 16 vCPUs (AMD EPYC).", "r²SCAN+rVV10 first steps from several poses in the DFT code, 3 runs (109 atoms): 162 to 449 s each on 8 vCPUs (AMD EPYC).", "r²SCAN+rVV10 relaxation, 4 runs (109 atoms): 48 to 150 s each on 8 vCPUs (AMD EPYC).", "r²SCAN+rVV10 single point, 3 runs (109 atoms): 158 to 299 s each on 8 vCPUs (Intel Xeon).", "rev-vdW-DF2 and RPBE single points (109 atoms): 57 s on 8 vCPUs (AMD EPYC).", "HSE06 single point (109 atoms): 12 s on one H200.", "ωB97M-V single point (109 atoms): 26 s on one H200."]}